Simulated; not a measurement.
{"formula": "NiCu7", "space_group": "Fm-3m", "property": "vacancy", "of": {"defect": "Ni vacancy", "charge": 0}, "method": {"name": "r²SCAN supercell, relaxed in a fixed cell", "program": "dft", "known_error": "In 25 pure metals the vacancy's energy was 0.3 eV from the measured one on average and up to 1.1 eV off; no alloy or metallic compound was checked, and of magnetic compounds only two oxides, whose O vacancies were 0.3 and 0.9 eV too high."}, "notes": ["It is in a supercell of 64 atoms that repeats every 10.1 Å."], "caution": "Some of these results are doubtful; see the notes after them.", "values": {"formation_energy_with_its_atom_put_in_its_element_eV": 1.27, "the_same_with_no_atom_moved_eV": 1.27, "element_as": "ferromagnetic fcc Ni (space group Fm-3m)", "change_of_net_moment_muB": 0.0}, "structure": {"cell": {"a": 7.119}, "sites": [["Ni", "4a", 0, 0, 0], ["Cu", "4b", 0.5, 0.5, 0.5], ["Cu", "24d", 0, 0.25, 0.25]], "relaxed_in": "r²SCAN", "starting_structure": "a calculated one from the Alexandria database"}, "ground_state": {"method": "r²SCAN", "program": "dft", "energy_above_hull_meV_per_atom": 6, "magnetic_order": "none"}, "notes_on_the_results": {"notes": ["Relaxing moves the nearest atoms: 12 Cu by 0.01 Å inwards on average.", "A learned potential (PET-OMat) gave DFT its first guess, and found no other low minimum by pushing the atoms around this vacancy.", "The crystal lies above a mixture that has elemental Ni, so Ni's chemical potential in it may be above the element's, which would raise the energy by as much."]}, "run_times": {"this_property": ["The learned potential PET-OMat, relaxations of a supercell with a vacancy (63 atoms, 1 defect position): 21 s on 16 vCPUs (AMD EPYC).", "r²SCAN relaxation in a fixed cell (63 atoms, 3×3×3 k-mesh, 4 steps): 39 s on 16 vCPUs (Intel Xeon).", "r²SCAN relaxation in a fixed cell (64 atoms, 3×3×3 k-mesh, 4 steps): 3 s on one H100 GPU.", "r²SCAN single point, 5 runs: from 4 s (8 atoms, 6×6×6 k-mesh) to 2.4 min (63 atoms, 3×3×3 k-mesh, spin-polarised) on 4 vCPUs, summing to 4.2 min.", "r²SCAN single point (63 atoms, 6×6×6 k-mesh): 4 s on one H100 GPU.", "Together these used 33 vCPU-minutes and 7 s of an H100.", "Its runs, timed or not, include those on the perfect crystal, but not any shared ones behind its element's energy."]}}